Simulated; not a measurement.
{"formula": "Ca2BiVO6", "space_group": "Cmc2_1", "property": "lattice thermal conductivity", "of": {"temperature_K": 300}, "method": {"name": "the phonons' Boltzmann equation with three-phonon, four-phonon and isotope scattering, and wave-like tunnelling between branches, on forces from r²SCAN", "program": "The DFT code, phono3py 4.13 and FourPhonon 1.3, with our own scripts for the force constants", "known_error": "In our test of r²SCAN near 300 K on 44 crystals that are bonded in three dimensions, it lay typically 13% above single crystals' measured values and 50% above polycrystals', and one in ten was off by a factor of 2."}, "notes": ["The crystal is taken as perfectly ordered, and any mixing of its elements on one kind of site, as in a solid solution, would usually lower the conductivity, and greatly if their masses differ widely.", "The conductivity is a mean over directions, for the perfect lattice as it is at 0 K, whether or not that survives to this temperature.", "The force constants were fitted to the forces in 70 randomly displaced supercells, with Born charges found by perturbation theory with r²SCAN.", "The strongest bonds set the cubic forces' share, which says little of a loosely held atom.", "The carriers' medians are weighted by the heat that each mode carries, and that of the free path needn't be the product of the other two. These medians follow whichever modes still carry the heat, so more scattering can raise them.", "The carriers' speed along a direction is only its part that way, and the figures that name no direction are of the mean.", "Branches are counted from the lowest at each wavevector.", "The phonons' mesh has 270 wavevectors, and a listed mode's share of the heat is that of all its equivalent wavevectors together. The modes nearest Γ also stand for the longer waves that the mesh misses, so their shares, and those of the lowest frequencies, depend on the mesh. The four-phonon rates are sampled at random, so the lifetime and share of a mode that is scattered mostly that way can be far off.", "Tunnelling between branches is in the conductivity, and is left out of the shares of the heat and of the medians.", "The grains' walls are taken to scatter every phonon. The values by axis within one grain have the bulk crystal's tunnelling.", "An element's sites are numbered in the order in which the structure lists them.", "Wavevectors q are in the reciprocal axes of the conventional cell. After ≡ comes the shortest equivalent one.", "The vibrations are calculated without spin–orbit coupling, which can shift them with such heavy atoms."], "values": {"conductivity_W_per_m_K": 1.7, "conductivity_by_axis_W_per_m_K": {"a": 1.7, "b": 0.98, "c": 2.5}, "isotopically_pure_conductivity_W_per_m_K": 1.7, "conductivity_in_100_nm_grains_W_per_m_K": 1.4, "conductivity_by_axis_within_one_100_nm_grain_W_per_m_K": {"a": 1.3, "b": 0.89, "c": 2.0}, "frequency_below_which_heat_is_carried_in_100_nm_grains_cm-1": {"50%": 49, "90%": 370}, "percent_of_heat_by_the_lowest_three_branches_in_100_nm_grains": 61, "lattice_thermal_diffusivity_mm2_per_s": 0.78, "isochoric_heat_capacity_MJ_per_m3_K": 2.21, "heat_carriers": {"median_free_path_nm": 16, "median_speed_km_per_s": 2.4, "median_lifetime_ps": 6.4, "percent_of_heat_capacity_that_carries_half_the_heat": 0.58}, "heat_carriers_along_the_best_direction": {"median_speed_km_per_s": 2.1, "median_lifetime_ps": 5.5, "percent_of_heat_capacity_that_carries_half_the_heat": 0.49}, "heat_carriers_along_the_worst_direction": {"median_speed_km_per_s": 1.7, "median_lifetime_ps": 4.4, "percent_of_heat_capacity_that_carries_half_the_heat": 0.31}, "frequency_below_which_heat_is_carried_cm-1": {"50%": 45, "90%": 337}, "percent_of_heat_by_frequency_cm-1": {"0 to 50": 62, "50 to 100": 14, "100 to 150": 6, "150 to 200": 3, "200 to 250": 2, "250 to 300": 1, "300 to 350": 4, "350 to 400": 3, "400 to 450": 1, "over 450": 5}, "percent_of_heat_by_branch": {"1": 15, "2": 30, "3": 24, "4": 1, "5": 3, "6": 2, "7 to 60": 25}, "modes_that_carry_the_most_heat": [{"branch": 3, "at": "q = (0, 0, 1/9)", "equivalent_wavevectors": 2, "frequency_cm-1": 39, "speed_km_per_s": 5.3, "lifetime_ps": 23, "percent_of_heat": 7.4}, {"branch": 3, "at": "q = (1/5, 0, 0)", "equivalent_wavevectors": 2, "frequency_cm-1": 39, "speed_km_per_s": 4.8, "lifetime_ps": 16, "percent_of_heat": 5.1}, {"branch": 2, "at": "q = (1/5, 0, 1/9)", "equivalent_wavevectors": 4, "frequency_cm-1": 32, "speed_km_per_s": 3.0, "lifetime_ps": 22, "percent_of_heat": 4.6}, {"branch": 2, "at": "q = (1/5, 0, 0)", "equivalent_wavevectors": 2, "frequency_cm-1": 19, "speed_km_per_s": 2.6, "lifetime_ps": 46, "percent_of_heat": 4.2}, {"branch": 3, "at": "q = (1/5, 0, 1/9)", "equivalent_wavevectors": 4, "frequency_cm-1": 48, "speed_km_per_s": 3.9, "lifetime_ps": 11, "percent_of_heat": 3.8}, {"branch": 1, "at": "q = (0, 0, 1/9)", "equivalent_wavevectors": 2, "frequency_cm-1": 17, "speed_km_per_s": 2.5, "lifetime_ps": 51, "percent_of_heat": 3.7}, {"branch": 2, "at": "q = (1/5, 1/3, 1/9)", "equivalent_wavevectors": 8, "frequency_cm-1": 37, "speed_km_per_s": 2.7, "lifetime_ps": 10, "percent_of_heat": 3.4}, {"branch": 2, "at": "q = (0, 0, 1/9)", "equivalent_wavevectors": 2, "frequency_cm-1": 17, "speed_km_per_s": 2.5, "lifetime_ps": 36, "percent_of_heat": 2.6}], "heat_capacity_weighted_anharmonic_linewidth_percent_of_frequency": 3.8, "cubic_forces_at_classical_thermal_displacements_percent_of_harmonic": 15, "four_phonon_percent_of_heat_carrying_phonons_scattering": 15, "tunnelling_percent_of_conductivity": 23}, "structure": {"cell": {"a": 8.877, "b": 11.937, "c": 5.545}, "sites": [["Ca", "8b", 0.1965, 0.1064, 0], ["Bi", "4a", 0, 0.4099, 0.0139], ["V", "4a", 0, 0.1836, 0.4523], ["O", "4a", 0, 0.0534, 0.3216], ["O", "4a", 0, 0.1825, 0.7621], ["O", "8b", 0.1525, 0.496, 0.7532], ["O", "8b", 0.1559, 0.2475, 0.3343]], "relaxed_in": "r²SCAN", "starting_structure": "a calculated one from the Materials Project"}, "ground_state": {"method": "r²SCAN", "program": "dft", "energy_above_hull_meV_per_atom": 0, "magnetic_order": "none"}, "notes_on_the_results": {"notes": ["The conductivity would be 15% higher without four-phonon scattering, and 1% lower in the relaxation-time approximation.", "Our own correction for the longest sound waves, which phono3py's mesh samples poorly, gives 13% of the conductivity.", "Tunnelling isn't calculated again for the mean values without four-phonon scattering, with one isotope of each element and in grains, but is held at 0.40 W/(m K).", "By the fitted force constants, the lowest optical mode at Γ is 71 cm⁻¹, moving the atoms mostly along a, with 75% of its kinetic energy on Bi and 15% on Ca; and the lowest mode of the waves that double the cell, at the zone-boundary point q = (1, 0, 0) ≡ (0, 1, 0), is 36 cm⁻¹, with 51% of its kinetic energy on Ca, 27% on O (14% on O1) and 14% on V. Under 40 cm⁻¹ the fit can be off by tens of cm⁻¹, and can hide a weak instability.", "A separate calculation of its harmonic spectrum, by frozen waves, found no imaginary mode at its own wavevectors.", "The remaining notes are on the crystal's structure and ground state.", "Without spin–orbit coupling, a wide gap in r²SCAN of an oxide of Bi is typically within about 10% of the measured edge of absorption."]}, "run_times": {"this_property": ["Drawing of randomly displaced supercells: 2 s on 4 vCPUs (AMD EPYC).", "r²SCAN single point, 66 runs: from 11 s (100 atoms, 2 k-points) to 40 s (100 atoms, 2×2×2 k-mesh) on 16 vCPUs (AMD EPYC), summing to 20 min.", "r²SCAN single point, 8 runs: from 18 s to 33 s (both of those: 60 atoms, 4 k-points) on 4 vCPUs (AMD EPYC), summing to 3.3 min.", "r²SCAN DFPT permittivity and Born charges with their ground state (20 atoms, 36 k-points, further k-points of its own for the field's response): 95 s on 4 vCPUs (Intel Xeon Platinum 8175M).", "phono3py and FourPhonon, phonon Boltzmann transport with three-phonon scattering and randomly sampled four-phonon processes, after a fit of force constants to given forces (20 atoms, 270 three-phonon q-points): 3.8 min on 16 vCPUs (AMD EPYC).", "Together these used 6.5 vCPU-hours."]}}